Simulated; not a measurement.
{"formula": "Zr2Ni3AuAl2", "space_group": "P3m1", "property": "orbital make-up of the electronic states", "method": {"name": "r²SCAN, with Löwdin's projections of the states", "program": "our DFT code", "known_error": "In our tests on 61 crystals, our DFT code and VASP agreed within 0.05 eV on a centre and 1 point on a share nine times in ten, but another choice of orbitals often changes a share by 10 to 60% of itself, and typically moves a centre by 0.1 eV, or by 0.3 for an early metal's d and 0.7 for a metal's p."}, "notes": ["Our DFT code projects the states on free atoms' orbitals, made orthogonal by Löwdin's method, and our own script averages over energy, so counts and shares are approximate.", "A shell's centre is the mean energy of the middle 80% of its filled states, over all its element's atoms, and its marks are the means around their 10% and 90% points. Its count includes its share of the bonds, so a formally empty shell has one too.", "Energies are from the Fermi level, and states are counted down to −12 eV, or −17 for Zr 4d and Al 3p. A shell may have gaps between its marks, so its centre is a mean and needn't be a level. Weight in a distant band can pull a mark far out, and the centre too.", "Densities of states are of both spins, and are converged to about 5%, except beside narrow peaks and in dips. Those at the Fermi level are averaged over about 0.1 eV, so beside a steep edge they take in its tail.", "The rest of the states lies in shells that aren't named, such as most elements' outer s, or in no orbital, as between the atoms. Most metals' empty p shells aren't projected on, so their neighbours' counts and shares take in part of that weight.", "These states are calculated without spin–orbit coupling, which would split Au 5d."], "structure": {"cell": {"a": 4.16, "c": 8.247}, "sites": [["Zr", "1a", 0, 0, 0], ["Zr", "1b", "1/3", "2/3", 0.4712], ["Ni", "1a", 0, 0, 0.3144], ["Ni", "1a", 0, 0, 0.643], ["Ni", "1b", "1/3", "2/3", 0.1537], ["Au", "1b", "1/3", "2/3", 0.8202], ["Al", "1c", "2/3", "1/3", 0.2389], ["Al", "1c", "2/3", "1/3", 0.7002]], "relaxed_in": "r²SCAN", "starting_structure": "a calculated one from the Open Quantum Materials Database"}, "values": {"filled_shells": {"Zr 4d": {"electrons_per_atom": 3.1, "centre_eV": -2.47, "lower_mark_eV": -5.8, "upper_mark_eV": -0.4}, "Ni 3d": {"electrons_per_atom": 8.8, "centre_eV": -2.11, "lower_mark_eV": -3.3, "upper_mark_eV": -1.2}, "Au 5d": {"electrons_per_atom": 9.5, "centre_eV": -5.82, "lower_mark_eV": -6.6, "upper_mark_eV": -3.9}, "Al 3p": {"electrons_per_atom": 2.6, "centre_eV": -3.06, "lower_mark_eV": -6.5, "upper_mark_eV": -0.4}}, "states_at_the_fermi_level_per_eV_per_atom": 0.28, "mean_states_per_eV_per_atom_in_ranges_from_the_fermi_level": {"−1.5 to 0 eV": 0.86, "−0.3 to 0 eV": 0.48, "0 to 0.3 eV": 0.3, "0 to 1.5 eV": 0.4}, "shares_at_the_fermi_level_percent": {"Zr 4d": 40, "Ni 3d": 27, "Al 3p": 17, "Au 5d": 2, "the rest": 13}, "states_at_the_fermi_level_per_eV_per_atom_of_its_element": {"Zr 4d": 0.46, "Ni 3d": 0.21, "Au 5d": 0.047, "Al 3p": 0.2}}, "ground_state": {"method": "r²SCAN", "program": "our DFT code", "energy_above_hull_meV_per_atom": 6, "magnetic_order": "none"}, "notes_on_the_results": {"notes": ["Within 1.5 eV of the Fermi level the density of states, per eV and atom and averaged over about 0.1 eV, is highest (2.14) at the lower end of that range. Within 1.5 eV of the Fermi level it is lowest (0.19) at the upper end of that range."]}, "run_times": {"this_property": ["Our DFT code, r²SCAN single point with density of states (8 atoms, 500 k-points, 2,592-point k-mesh for the density of states): 26 s on 16 vCPUs (AMD EPYC)."]}}